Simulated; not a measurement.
{"formula": "CaEuNCl", "space_group": "R3m", "property": "orbital make-up of the electronic states", "method": {"name": "r²SCAN, with Löwdin's projections of the states", "program": "our DFT code", "known_error": "In our tests on 61 crystals, our DFT code and VASP agreed within 0.05 eV on a centre and 1 point on a share nine times in ten, but another choice of orbitals often changes a share by 10 to 60% of itself, and typically moves a centre by 0.1 eV, or by 0.3 for an early metal's d and 0.7 for a metal's p."}, "notes": ["Our DFT code projects the states on free atoms' orbitals, made orthogonal by Löwdin's method, and our own script averages over energy, so counts and shares are approximate.", "A shell's centre is the mean energy of the middle 80% of its filled states, over all its element's atoms, and its marks are the means around their 10% and 90% points. Its count includes its share of the bonds, so a formally empty shell has one too.", "What a shell has below the lowest energy that is counted, as in the 2s bands of N, O and F, is left out, so its count can be short.", "Energies are from the valence-band top, and states are counted down to −12 eV. A shell may have gaps between its marks, so its centre is a mean and needn't be a level. Weight in a distant band can pull a mark far out, and the centre too.", "The shares of the highest filled and the lowest empty state are means over any states that are degenerate with them. Those within 0.3 eV can differ, since a flatter band nearby can outweigh that state.", "The rest of the states lies in shells that aren't named, such as most elements' outer s, or in no orbital, as between the atoms. Most metals' empty p shells aren't projected on, so their neighbours' counts and shares take in part of that weight.", "The empty d shell of Ca is projected on for the shares, and not for the counts.", "The d shells of Ca and Eu are wide enough to take in part of the neighbours' states, so their weight in the filled states can be too high.", "These states are calculated without spin–orbit coupling, which would split Eu 4f.", "The remaining notes are on the crystal's structure and ground state.", "r²SCAN can make the volume of a compound of divalent Eu 5% too small.", "r²SCAN puts europium's filled 4f states too high, so the real gap may be much wider than r²SCAN's.", "r²SCAN can choose the wrong magnetic order, or give one to a crystal that really has none."], "structure": {"cell": {"a": 3.69, "c": 20.38}, "sites": [["Ca", "3a", 0, 0, 0], ["Eu", "3a", 0, 0, 0.4598], ["N", "3a", 0, 0, 0.7288], ["Cl", "3a", 0, 0, 0.2362]], "relaxed_in": "r²SCAN", "starting_structure": "a calculated one from the Open Quantum Materials Database"}, "values": {"filled_shells": {"Eu 5d": {"electrons_per_atom": 1.2, "centre_eV": -3.2, "lower_mark_eV": -6.9, "upper_mark_eV": -0.9}, "Eu 4f": {"electrons_per_atom": 6.8, "centre_eV": -0.19, "lower_mark_eV": -0.3, "upper_mark_eV": 0.0}, "N 2p": {"electrons_per_atom": 4.4, "centre_eV": -2.69, "lower_mark_eV": -3.2, "upper_mark_eV": -2.4}, "Cl 3p": {"electrons_per_atom": 5.6, "centre_eV": -6.72, "lower_mark_eV": -7.4, "upper_mark_eV": -5.9}}, "shares_within_0.3_eV_of_the_valence_band_top_percent": {"Eu 4f": 97, "Eu 5d": 1, "N 2p": 1, "Ca 3d": 1}, "shares_within_0.3_eV_of_the_conduction_band_bottom_percent": {"Eu 5d": 32, "Ca 3d": 31, "Eu 4f": 29, "N 2p": 4, "Cl 3p": 1, "the rest": 3}, "shares_of_the_highest_filled_state_percent": {"Eu 4f": 92, "N 2p": 4, "Eu 5d": 2, "Ca 3d": 1}, "shares_of_the_lowest_empty_state_percent": {"Eu 4f": 47, "Ca 3d": 28, "Eu 5d": 19, "N 2p": 3, "Cl 3p": 1, "the rest": 3}, "other_spins_edge_below_the_valence_band_top_eV": 2.31, "other_spins_edge_above_the_conduction_band_bottom_eV": 0.26, "top_and_bottom_have_opposite_spins": false}, "ground_state": {"method": "r²SCAN", "program": "our DFT code", "energy_above_hull_meV_per_atom": 10, "magnetic_order": "ferromagnetic"}, "run_times": {"this_property": ["Our DFT code, r²SCAN single point with density of states, 2 runs (4 atoms, 9×9×9 k-mesh, 18×18×18 k-mesh for the density of states, spin-polarised): 47 to 52 s each on 16 vCPUs (Intel Xeon).", "Of these, the runs added for the analysis of the shells (methods run: r²SCAN) used 14 vCPU-minutes.", "Of these, the runs added for the analysis of the band edges (methods run: r²SCAN) used 13 vCPU-minutes.", "A calculation may also rest on runs that weren't added for it."]}}